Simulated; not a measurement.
{"formula": "Fe9Ir3B4", "space_group": "Pm", "property": "magnetic ground state among collinear orders", "method": {"name": "r²SCAN", "program": "dft", "known_error": "On metals of V to Ni other than oxides and halides in our tests, it told rightly whether a magnet has a net moment or is an antiferromagnet in 82 of 96, made strong magnets' net moments 14% too large on average, and gave moments to 13 of 22 that have no magnetic order. Its competing phases and elements may have used any of our builds. Put on one zero, their energies agreed within 0.13 meV per atom in nine of ten, but about one magnetic run in fifty ended in another state."}, "notes": ["The moments are spins alone, and a site's is that within a sphere whose radius is about 0.4 of its atom's shortest bond.", "A label such as Fe1 counts that element's sites, in the structure's order.", "The values with spin–orbit coupling rest on a further run, with no atom moved and the spins started along c. All the others leave it out.", "Moments that are too large can reverse the polarisation's sign, as they do in iron.", "r²SCAN puts the magnetic metals Cr, Fe and Co too low in energy beside many of their compounds, so one that has been made can seem unstable, most of all where that element is among its competing phases.", "In our tests r²SCAN made most magnetic metals' net moments too large, a few by over half. A weak moment can be several times too large, and even a large one may not be real."], "caution": "Some of these results are doubtful; see the notes after them.", "structure": {"cell": {"a": 4.39, "b": 7.063, "c": 5.462, "beta": 90.26}, "sites": [["Fe", "1a", 0, 0, 0], ["Fe", "2c", 0.0279, 0.3001, 0.2977], ["Fe", "2c", 0.244, 0.3025, 0.8008], ["Fe", "2c", 0.5336, 0.1861, 0.1462], ["Fe", "2c", 0.7461, 0.1923, 0.658], ["Ir", "1a", 0.2583, 0, 0.5023], ["Ir", "1b", 0.5035, 0.5, 0.449], ["Ir", "1b", 0.7646, 0.5, 0.9502], ["B", "1a", 0.4616, 0, 0.8545], ["B", "1a", 0.7946, 0, 0.3627], ["B", "1b", 0.302, 0.5, 0.0933], ["B", "1b", 0.9684, 0.5, 0.592]], "relaxed_in": "r²SCAN", "starting_structure": "a calculated one from the Materials Project"}, "values": {"magnetic_order": "ferromagnetic", "kind_of_order_is_decided_in_this_method": true, "net_moment_μB_per_formula_unit": 24.27, "magnetisation_T": 1.67, "site_moments_μB": {"Fe1": 2.78, "Fe2": 2.66, "Fe3": 2.64, "Fe4": 2.49, "Fe5": 2.59, "Ir1": 0.4, "Ir2": 0.45, "Ir3": 0.45, "B1": -0.18, "B2": -0.17, "B3": -0.13, "B4": -0.14}, "spin_polarisation_at_fermi_level_percent": -51, "with_spin_orbit": {"sizes_of_spin_moments_μB": {"Fe": {"from": 2.49, "to": 2.78}, "Ir": 0.42, "B": 0.16}, "net_spin_moment_μB_per_formula_unit": 24.16}, "without_it_on_the_same_k_points": {"sizes_of_spin_moments_μB": {"Fe": {"from": 2.49, "to": 2.78}, "Ir": 0.43, "B": 0.16}, "net_spin_moment_μB_per_formula_unit": 24.23}, "list_of_orders": [{"order": "parallel spins", "energy_meV_per_magnetic_atom": 0}, {"order": "spins opposed in none of the Fe3–Fe4 pairs at 2.41 Å, none of the Fe3–Fe5 pairs at 2.44 Å, none of the Fe2–Fe5 pairs at 2.45 Å, none of the Fe2–Fe4 pairs at 2.45 Å and all of the Fe3–Fe3 pairs at 2.79 Å", "energy_meV_per_magnetic_atom": 23}, {"order": "spins opposed in none of the Fe3–Fe4 pairs at 2.41 Å, none of the Fe3–Fe5 pairs at 2.44 Å, all of the Fe2–Fe5 pairs at 2.45 Å, none of the Fe2–Fe4 pairs at 2.45 Å and none of the Fe3–Fe3 pairs at 2.79 Å", "energy_meV_per_magnetic_atom": 83}, {"order": "spins opposed in all of the Fe3–Fe4 pairs at 2.41 Å, none of the Fe3–Fe5 pairs at 2.44 Å, none of the Fe2–Fe5 pairs at 2.45 Å, none of the Fe2–Fe4 pairs at 2.45 Å and none of the Fe3–Fe3 pairs at 2.79 Å", "energy_meV_per_magnetic_atom": 146}]}, "ground_state": {"method": "r²SCAN", "program": "dft", "energy_above_hull_meV_per_atom": 42}, "notes_on_the_results": {"notes": ["By their coarse meshes of k-points, the list's energies can be several meV off.", "The polarisation is averaged over about 0.1 eV, and is negative since it favours the minority spin.", "This is the lowest state found from 45 collinear starts. The list's distances and energies, per Fe, are from rougher runs with fewer k-points, on the structure relaxed from parallel spins. With the two compared states relaxed and with the full k-points, the best other state lies 19.5 meV per Fe higher. The list leaves out further states, from +105 up."]}}